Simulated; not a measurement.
{"formula": "MgAs2", "space_group": "I4_122", "property": "point defect", "of": {"defect": "Sn on As's site"}, "method": {"name": "HSE06 supercell at one k-point, with the atoms held where r²SCAN left them after a search in PBEsol, and corrected for its size", "program": "VASP 6.6.1, with our DFT code for the band gap and the permittivities, and pydefect 0.10.1 for the correction"}, "notes": ["Charges from +3 to −1 were calculated, in a supercell of 48 atoms whose images lie 11.2 Å apart. There, at one mean-value k-point, away from Γ, VASP relaxed 17 defect structures with PBEsol, and then, with r²SCAN, the best at each charge that the defect held. A relaxation stops, often at its first step in the second functional, once it is predicted to gain under 4 meV more in the first or 8 meV in the second, and that gain is counted. One that runs out of steps may have up to 50 meV left. The size correction (after Kumagai and Oba) uses a static permittivity of 12.4 to 14.0 by axis.", "The remaining notes are on the crystal's structure and ground state.", "The gap in r²SCAN is typically 20 to 30% too narrow, by our tests."], "caution": "Some of these results are doubtful; see the notes after them.", "structure": {"cell": {"a": 7.945, "c": 4.602}, "sites": [["Mg", "4a", 0, 0, 0], ["As", "8f", 0.4432, 0.25, 0.125]], "relaxed_in": "r²SCAN", "starting_structure": "a calculated one from the Alexandria database"}, "values": {"host_band_gap_eV": 1.49, "stable_charges": [3, 1, 0, -1], "transition_levels": [{"charges": "+3/+1", "above_valence_band_eV": 0.26, "below_conduction_band_eV": 1.22}, {"charges": "+1/0", "above_valence_band_eV": 0.52, "below_conduction_band_eV": 0.97}, {"charges": "0/-1", "above_valence_band_eV": 0.75, "below_conduction_band_eV": 0.74}]}, "ground_state": {"method": "r²SCAN", "program": "our DFT code", "energy_above_hull_meV_per_atom": 46, "magnetic_order": "none"}, "notes_on_the_results": {"notes": ["VASP then ran HSE06 on five of the defect's structures and on the perfect cell, with the atoms held. Those are the states that were stable in r²SCAN or might become so, and the hybrid hasn't tested any other charge. The valence-band top is the perfect cell's highest level, moved by r²SCAN's step from its k-point to the true top, and the gap of 1.5 eV is HSE06's by our DFT code.", "As the Fermi level rises through the gap, the defect's charge goes from +3 to +1, then 0, then −1. (+3/+1) lies 0.26 eV above the valence-band top and 1.22 eV below the conduction-band bottom. It takes more than one electron at once (negative U), and there the charge +2 lies 0.55 eV higher. (+1/0) lies 0.52 eV above the valence-band top and 0.97 eV below the conduction-band bottom. (0/−1) lies 0.75 eV above the valence-band top and 0.74 eV below the conduction-band bottom.", "Counting from the valence-band top, the study from r²SCAN's energies, in the same gap, has (+3/+1) at 0.17 eV; (+1/0) at 0.42 eV; (0/−1) at 0.75 eV.", "At a charge of −1, it has 2 As at 2.70 Å and 2 Mg at 2.79 Å, where As had 2 As at 2.46 Å and 2 Mg at 2.67 Å. At a charge of 0, with one unpaired electron and 57% of the atoms' spin on one Sn, it has 2 As at 2.68 Å and 2 Mg at 2.93 to 2.97 Å, where As had 2 As at 2.46 Å and 2 Mg at 2.67 Å. At a charge of +1, it has 2 As at 2.65 Å and 1 Mg at 2.91 Å, where As had 2 As at 2.46 Å and 2 Mg at 2.67 Å (of which 1 Mg is now 3.78 Å away), and lies 0.7 Å off the site, and one Mg atom has moved 0.9 Å away from the defect's site. At a charge of +3, it has 6 As at 2.76 to 3.32 Å and 1 Mg at 3.28 Å, where As had 2 As at 2.46 Å and 2 Mg at 2.67 Å (of which 1 Mg is now 5.00 Å away and 1 As is now 3.50 Å away), and lies 2.3 Å off the site, and one Mg atom has moved 2.5 Å away from the defect's site.", "That near the valence-band top, and at so high a charge, (+3/+1) may not lie in the gap at all, given the error of the correction for the cell's size.", "At a charge of +3 it has moved so far that it is really an interstitial beside a vacancy. Only the nearest neighbours are listed, so longer bonds may be left out.", "The charge 0 is stable by only 0.11 eV, which is within this method's error, so it may not be stable at all.", "The remaining notes are on the crystal's structure and ground state.", "Only estimates put some other structures of this formula higher, so one may still be lower. They rest on stored DFT results in our DFT code's r²SCAN+rVV10, shifted by a fit to the scale of our DFT code's r²SCAN. Only the shift depends on structures that a learned potential relaxed."], "on_the_method": {"known_error": "Only two deep acceptors' levels were checked, which were 0.06 and 0.13 eV deeper than measured."}}, "run_times": {"this_property": ["Our DFT code, r²SCAN single point (6 atoms, 81 k-points): 4 s on 4 vCPUs (AMD EPYC 9R45).", "Our DFT code, HSE06 single point with band energies (6 atoms, 6×6×6 k-mesh, bands at 2 k-points): 69 s on 16 vCPUs (Intel Xeon).", "Our DFT code, r²SCAN single point with band energies (6 atoms, 192 k-points, bands at 4 k-points): 9 s on 4 vCPUs (Intel Xeon 6975P-C).", "Our DFT code, r²SCAN DFPT Γ-point phonons, permittivity and Born charges with their ground state (6 atoms, 160 k-points, 640-point k-mesh for the density and further k-points of its own for the field's response): 35 s on 16 vCPUs (AMD EPYC).", "pydefect, finite-size charge corrections, 22 runs: 2 to 3 s each on 4 vCPUs (AMD EPYC), summing to 48 s.", "Its runs, timed or not, include those on the perfect crystal, and the semilocal search for the defect's structures."]}}